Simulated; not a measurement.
{"formula": "Ac2Mg6Si3", "space_group": "P-62m", "property": "optical response and colour of a metal", "method": {"name": "r²SCAN", "program": "dft", "known_error": "In our tests on 21 metals, its reflectance near 633 nm missed the measured one by 4 percentage points in the median, but by 19 to 28 in copper, TiN and AuAl₂, and in an earlier test by 38 in VN."}, "notes": ["The spectrum is that of independent particles, without local fields or spin–orbit coupling. The free electrons' damping isn't calculated, but taken as 0.1 eV. The transitions between bands are smeared by 0.1 eV, and their lifetimes, which would smooth peaks and dips, are left out.", "A reflectance is a flat surface's at normal incidence, and the colour is that of its mirror reflection in daylight. They and ε are means over polarisations. The film is free-standing and has that mean ε, and the sunlight is AM1.5G. The sphere is far smaller than the wavelength, and a value for a range is a mean over photon energy. The dip is the lowest clear local minimum from 390 to 750 nm, and its place is only rough."], "caution": "Some of these results are doubtful; see the notes after them.", "structure": {"cell": {"a": 8.345, "c": 4.421}, "sites": [["Ac", "2c", "1/3", "2/3", 0], ["Mg", "3f", 0.203, 0, 0], ["Mg", "3g", 0.7071, 0, 0.5], ["Si", "3g", 0.3831, 0, 0.5]], "relaxed_in": "r²SCAN", "starting_structure": "a calculated one from the Alexandria database"}, "values": {"unscreened_plasma_energy_of_free_electrons_eV": null, "polarisation_of_plasmon_and_onset": "none, as they are those of the mean ε", "lowest_plasmon_eV": null, "interband_onset_eV": null, "reflectance_percent": {"450 nm": 55, "550 nm": 61, "633 nm": 59, "650 nm": 59}, "permittivity_at_633_nm": {"ε1": 11, "ε2": 36}, "dip_in_reflectance": {"wavelength_nm": 460, "reflectance_percent": 55}, "interband_ε2": {"0.5 eV": 7.1, "0.75 eV": 16, "1 eV": 26, "1.25 eV": 24, "1.5 eV": 26, "2 eV": 36, "3 eV": 20, "5 eV": 4.6}, "colour_CIELAB": {"L*": 82, "a*": -1, "b*": 4, "C*": 4}, "sunlight_absorbed_by_an_opaque_piece_percent": 44, "daylight_through_a_10_nm_film_percent": 14, "width_of_hyperbolic_range_eV": 0.0, "absorption_of_a_small_sphere_in_water_um2_per_um3": {"400 to 700 nm": 11, "700 to 1350 nm": 2.8}, "mean_interband_ε2_from_800_to_2500_nm": 21}, "ground_state": {"method": "r²SCAN", "program": "dft", "energy_above_hull_meV_per_atom": 0, "magnetic_order": "none"}, "notes_on_the_results": {"notes": ["In this method it is a semimetal, whose few free carriers depend on how the Fermi level is smeared. Their plasma energy comes out about 1.4 eV (1.3 across c and 1.5 along c), which is too rough to count as a value, and the plasmon gets none either.", "Up to 8 eV, the mean ε₂ of the transitions between bands has a local peak of 36 at 2.0 eV. It is already over 1 at 0.3 eV, the lowest energy that is looked at, so no onset is given.", "At 633 nm, depending on the polarisation, it reflects 60% across c and 57% along c, a contrast of 3 points.", "The absorption of a small sphere of it in water has no strong, clear peak between 0.5 and 5 eV, but rises to 96 μm² per μm³ by 5 eV. The sphere's plasmon needs ε₁ near −3.5 and a small ε₂.", "From 2.11 eV to 2.19 eV, ε₁ is negative for one polarisation and positive for another. But to count as hyperbolic it has to be larger in size than ε₂ in both, and no such range is 0.05 eV wide. Within that stretch it comes nearest at 2.15 eV, where ε is −2.2 + 33i across c and 2.6 + 33i along c."]}, "run_times": {"this_property": ["r²SCAN single point with independent-particle optics (11 atoms, 270 k-points, 99 empty bands, k·p interpolation between the k-points): 18 min on 16 vCPUs (Intel Xeon)."]}}